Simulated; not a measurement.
{"formula": "Sc6TeO12", "space_group": "R-3", "property": "phonon spectrum", "method": {"name": "harmonic phonons by finite displacements in r²SCAN", "program": "The DFT code for the forces and phonopy 4.13 for the interpolation, with our own scripts for the force constants and sums", "known_error": "In our tests of r²SCAN on insulators without moments, the highest optical frequency at Γ, without any longitudinal shift, was typically 1.3% from the measured one (91 crystals) and the entropy at 298 K 1.2% (62), with nine in ten within about 6 and 4%, but one soft polar mode was 30% too low."}, "notes": ["The force constants are from frozen waves at 4 distinct wavevectors, on a superlattice that is at least 12 Å across.", "The LO–TO splitting is from Born charges and ε∞ found by perturbation theory with r²SCAN.", "The optical frequencies at Γ are without the shift of the longitudinal modes.", "The sums over the modes are given whether or not the crystal survives to each temperature, and leave out anharmonicity and thermal expansion.", "An instability between the calculated wavevectors could be missed, as could a weak one to a uniform strain.", "The Debye temperature is that of a Debye spectrum with the same mean frequency, and can lie far from the usual one, which rests on the sound waves.", "The dispersion's lines are in the reciprocal axes of the conventional cell, and run from Γ up to the wave that doubles the primitive cell. A point with * is interpolated, which is least sure for the lowest branches, and can make a real mode imaginary. At ζ = 0 the longitudinal modes have their shift for that direction.", "Wavevectors q are in the reciprocal axes of the conventional cell. After ≡ comes the shortest equivalent one.", "The values leave out spin–orbit coupling.", "The remaining notes are on the crystal's structure and ground state.", "The gap in r²SCAN is typically 20 to 30% too narrow, by our tests."], "values": {"has_imaginary_modes": false, "highest_frequency_cm-1": 767, "optical_frequencies_at_gamma_cm-1": [154, 154, 166, 166, 170, 171, 225, 225, 225, 225, 225, 226, 255, 267, 267, 286, 292, 292, 325, 325, 341, 357, 357, 359, 370, 370, 383, 383, 387, 387, 420, 420, 420, 420, 435, 465, 468, 471, 471, 471, 471, 492, 556, 564, 602, 602, 617, 617, 661, 680, 680, 702, 702, 756], "highest_longitudinal_frequency_at_gamma_cm-1": 767, "frequencies_at_zone_boundary_cm-1": {"q = (0, 1/2, 1) ≡ (1/2, 1/2, 0)": [82, 116, 130, 149, 159, 166, 172, 176, 185, 202, 207, 218, 221, 221, 244, 248, 259, 277, 277, 298, 301, 309, 330, 335, 340, 351, 354, 362, 366, 374, 378, 381, 391, 396, 421, 434, 444, 450, 451, 461, 465, 486, 498, 501, 552, 575, 587, 594, 621, 628, 631, 670, 688, 699, 702, 755, 757], "q = (0, 0, 3/2) ≡ (0, 1, 1/2)": [95, 117, 117, 131, 162, 172, 172, 186, 186, 205, 205, 220, 220, 222, 248, 248, 249, 249, 263, 293, 318, 322, 322, 326, 326, 340, 372, 376, 382, 382, 384, 384, 394, 394, 395, 396, 446, 446, 469, 479, 479, 483, 483, 497, 544, 589, 589, 595, 602, 602, 637, 670, 718, 718, 726, 726, 753], "q = (1/2, 0, 1/2)": [110, 113, 120, 128, 155, 159, 160, 178, 180, 186, 192, 212, 224, 239, 252, 253, 268, 284, 289, 298, 299, 311, 326, 339, 343, 352, 357, 360, 365, 377, 382, 396, 403, 411, 413, 424, 424, 451, 459, 467, 467, 484, 496, 520, 532, 569, 581, 599, 621, 627, 642, 668, 671, 699, 712, 748, 759]}, "dispersion_cm-1": {"(ζ, 0, 0)": {"ζ = 0": [0, 0, 0, 154, 154, 166, 170, 171, 183, 225, 225, 225, 225, 226, 238, 255, 267, 267, 286, 292, 302, 325, 332, 341, 357, 357, 359, 370, 370, 383, 383, 387, 401, 420, 420, 420, 435, 449, 465, 468, 471, 471, 471, 492, 556, 564, 600, 602, 617, 617, 627, 661, 680, 702, 702, 756, 767], "ζ = 3/4*": [92, 125, 133, 145, 155, 163, 168, 173, 183, 197, 198, 216, 226, 232, 250, 252, 255, 265, 283, 291, 295, 314, 327, 331, 345, 351, 362, 364, 370, 375, 381, 390, 397, 405, 409, 413, 439, 449, 456, 467, 479, 481, 490, 504, 546, 577, 589, 599, 611, 625, 632, 674, 682, 689, 722, 750, 757], "ζ = 3/2": [82, 116, 130, 149, 159, 166, 172, 176, 185, 202, 207, 218, 221, 221, 244, 248, 259, 277, 277, 298, 301, 309, 330, 335, 340, 351, 354, 362, 366, 374, 378, 381, 391, 396, 421, 434, 444, 450, 451, 461, 465, 486, 498, 501, 552, 575, 587, 594, 621, 628, 631, 670, 688, 699, 702, 755, 757]}, "(ζ, ζ, 0)": {"ζ = 0": [0, 0, 0, 154, 154, 166, 170, 171, 183, 225, 225, 225, 225, 226, 238, 255, 267, 267, 286, 292, 302, 325, 332, 341, 357, 357, 359, 370, 370, 383, 383, 387, 401, 420, 420, 420, 435, 449, 465, 468, 471, 471, 471, 492, 556, 564, 600, 602, 617, 617, 627, 661, 680, 702, 702, 756, 767], "ζ = 1/3*": [76, 104, 121, 148, 154, 163, 173, 179, 185, 195, 207, 215, 225, 240, 245, 249, 263, 270, 273, 296, 308, 310, 328, 330, 346, 352, 355, 363, 366, 375, 382, 384, 399, 406, 420, 430, 437, 448, 455, 463, 465, 483, 492, 517, 533, 569, 593, 599, 620, 627, 631, 671, 686, 694, 704, 757, 759], "ζ = 1/2": [82, 116, 130, 149, 159, 166, 172, 176, 185, 202, 207, 218, 221, 221, 244, 248, 259, 277, 277, 298, 301, 309, 330, 335, 340, 351, 354, 362, 366, 374, 378, 381, 391, 396, 421, 434, 444, 450, 451, 461, 465, 486, 498, 501, 552, 575, 587, 594, 621, 628, 631, 670, 688, 699, 702, 755, 757]}, "(0, 0, ζ)": {"ζ = 0": [0, 0, 0, 154, 154, 166, 166, 170, 179, 225, 225, 225, 225, 226, 227, 255, 267, 267, 292, 292, 307, 325, 325, 341, 357, 357, 359, 370, 383, 383, 387, 387, 420, 420, 420, 420, 429, 465, 468, 471, 471, 471, 471, 492, 546, 564, 598, 602, 602, 617, 617, 680, 680, 702, 702, 746, 756], "ζ = 3/4*": [118, 125, 125, 147, 147, 158, 171, 171, 175, 196, 196, 214, 234, 234, 245, 254, 254, 261, 288, 288, 295, 330, 330, 342, 348, 348, 363, 363, 365, 380, 386, 386, 398, 410, 410, 413, 437, 437, 462, 462, 481, 491, 491, 495, 555, 583, 589, 589, 608, 633, 633, 665, 665, 701, 733, 733, 758], "ζ = 3/2": [95, 117, 117, 131, 162, 172, 172, 186, 186, 205, 205, 220, 220, 222, 248, 248, 249, 249, 263, 293, 318, 322, 322, 326, 326, 340, 372, 376, 382, 382, 384, 384, 394, 394, 395, 396, 446, 446, 469, 479, 479, 483, 483, 497, 544, 589, 589, 595, 602, 602, 637, 670, 718, 718, 726, 726, 753]}}, "density_of_states": {"bin_width_cm-1": 40, "percent_of_modes": [0, 1, 3, 6, 7, 7, 8, 6, 9, 10, 7, 8, 5, 2, 5, 6, 3, 4, 4, 0]}, "mean_frequency_cm-1": 387, "mean_frequency_by_element_cm-1": {"Sc": 279, "Te": 265, "O": 451}, "debye_temperature_of_the_mean_frequency_K": 742, "widest_gap_cm-1": 11, "branch_groups": [{"branches": 51, "range_cm-1": [0, 642], "kinetic_energy_percent": {"O": 60, "Sc": 35}}, {"branches": 6, "range_cm-1": [653, 767], "kinetic_energy_percent": {"O": 92}}], "zero_point_energy_meV_per_atom": 71.9, "vibrational_free_energy_meV_per_atom": {"50 K": 72, "100 K": 71, "200 K": 65, "298 K": 51, "600 K": -24, "1000 K": -180}, "vibrational_entropy_J_per_K_mol_atoms": {"50 K": 0.5, "100 K": 2.9, "200 K": 9.7, "298 K": 16.2, "600 K": 31.0, "1000 K": 43.1}, "isochoric_heat_capacity_J_per_K_mol_atoms": {"50 K": 1.5, "100 K": 6.0, "200 K": 14.1, "298 K": 18.5, "600 K": 23.0, "1000 K": 24.2}, "isochoric_specific_heat_at_298_K_J_per_g_K": 0.596, "mean_on_site_force_constant_N_per_m": {"Sc": 246, "Te": 751, "O": 219}, "rms_displacement_along_one_axis_at_298_K_Å": {"Sc": 0.066, "Te": 0.049, "O": 0.076}, "rms_displacement_along_one_axis_at_0_K_Å": {"Sc": 0.041, "Te": 0.027, "O": 0.054}, "rms_displacement_by_axis_at_298_K_Å": {"Sc": {"c": 0.064, "perpendicular to c": 0.068}, "Te": {"c": 0.049, "perpendicular to c": 0.049}, "O": {"c": 0.072, "perpendicular to c": 0.078}}}, "structure": {"cell": {"a": 9.253, "c": 8.734}, "sites": [["Sc", "18f", 0.0342, 0.2491, 0.64], ["Te", "3a", 0, 0, 0], ["O", "18f", 0.0252, 0.2182, 0.3959], ["O", "18f", 0.0286, 0.1881, 0.8821]], "relaxed_in": "r²SCAN", "starting_structure": "a calculated one from the Materials Cloud three-dimensional crystals database, as copied in the data set Massive Atomic Diversity"}, "ground_state": {"method": "r²SCAN", "program": "dft", "energy_above_hull_meV_per_atom": 0, "magnetic_order": "none"}, "notes_on_the_results": {"notes": ["The zone's boundary is listed only where a wave doubles the cell. The softest mode there has 57% of its kinetic energy on Sc and 43% on O, and moves the atoms mostly perpendicular to c. O moves furthest."]}, "run_times": {"this_property": ["r²SCAN single point, 21 runs (19 atoms, 4×4×4 k-mesh): 13 to 32 s each on 4 vCPUs (AMD EPYC), summing to 9.7 min.", "r²SCAN single point, 71 runs (38 atoms, 32 k-points): 18 to 33 s each on 16 vCPUs (AMD EPYC), summing to 27 min.", "r²SCAN DFPT permittivity and Born charges with their ground state (19 atoms, 54 k-points, further k-points of its own for the field's response): 12 s on 16 vCPUs (AMD EPYC).", "phonopy, phonon spectrum and thermal properties from given force constants (19 atoms): 9 s on 4 vCPUs (Intel Xeon).", "phonopy, phonon density of states from given force constants (19 atoms): 3 s on 4 vCPUs (Intel Xeon).", "phonopy, phonon dispersion from given force constants (19 atoms): 2 s on 4 vCPUs (Intel Xeon).", "Together these used 7.9 vCPU-hours."]}}